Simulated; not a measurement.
{"material": "amorphous SiO₂/largely crystalline HfO₂ with an oxide layer of 75% Pb and 25% V", "family": "dipole layers between amorphous silica and largely crystalline hafnia", "design": {"dopant": "Pb", "codopant": "V", "share": 25}, "added_cations_1e14_per_cm2": {"Pb": 5.44, "V": 1.81}, "method": "Learned potentials made this structure. NEP89 quenched the two films, and PET-MAD relaxed them, and then, with every mass set to 25 u, melted the middle of the stack at 5000 K, held it at 3200 K for 4.5 ps, cooled it to 1400 K in 9 ps and then to 100 K, and relaxed it. r²SCAN at 500 eV (PAW, Γ point, dipole correction) then relaxed it for up to 12 steps, towards 0.12 eV/Å. Atoms tagged 0 stayed where the potentials put them, and those tagged 2 moved as one body. The undoped stacks' and crystalline oxides' values were calculated beforehand in the DFT code, with the same PAW files. A threshold shift is the vacuum step of a blank, which is the same stack with a layer of HfO₂, less this stack's.", "check_against_measurements": "This method missed its check: for six elements, differences between mean shifts were 0.32 V off, where 0.25 was allowed and predicting no change gives 0.44. That supports a large change's direction, and not its size. The other quantities are unchecked. No measured shift was compared for Pb. No measured shift was compared for V.", "limits": "There is no silicon channel, gate metal or fixed charge, and the layer was put at the interface by hand. The potentials have no explicit long-range electrostatics. PET-MAD's energies favour large dipoles more than r²SCAN's do, so it probably exaggerates differences between layers. The slab's free faces can set its gap. The melt's height is fixed by an assumed volume for each oxide, which the added thickness mostly repeats.", "note": "This is one small glass. Its step scatters from glass to glass by 0.6 to 1.2 V, depending on the layer, so only the mean of many is a prediction. A state's shares are as the DFT code divides it among the atoms, and another division would give other shares.", "zero_of_the_shifts": "The blank only adds HfO₂ to HfO₂, which should shift nothing, yet its vacuum step lies 0.26 ± 0.05 V from that of the stack with no layer, for an unknown cause. So the zero of these shifts is unsure by about that much, and those from the blank were mostly more negative than the measured ones.", "threshold_shift_of_all_cells_V": {"mean": -0.784, "standard_error": 0.07, "cells": 127, "mean_from_the_stack_with_no_layer": -0.523}, "r2SCAN": {"vacuum_step_hafnia_less_silica_eV": -0.952, "slab_gap_eV": 2.808, "highest_filled_state_shares": {"Si": 0.0, "O": 0.95, "Hf": 0.05, "V": 0.0, "Pb": 0.0}, "lowest_empty_state_shares": {"Si": 0.0, "O": 0.27, "Hf": 0.04, "V": 0.66, "Pb": 0.03}, "threshold_shift_V": -0.576, "largest_force_left_eV_per_angstrom": 0.08, "dopants": {"Pb": {"effective_coordination_number": 3.68, "oxygen_bond_angstrom": 2.389, "share_of_its_oxygens_on_Si": 0.25, "share_of_its_oxygens_on_Hf": 0.65}, "V": {"effective_coordination_number": 3.9, "oxygen_bond_angstrom": 1.715, "share_of_its_oxygens_on_Si": 0.12, "share_of_its_oxygens_on_Hf": 0.62}}, "Si_O_Si_bridges": 44, "oxygens_on_one_Si": 8, "O_O_bonds": 0}, "structure_from_the_learned_potentials": {"cell_angstrom": [10.5, 10.5, 30.0], "elements": "Si O O O O O O O O O Si O Si O O Si Si Si O O O O Si O O O O O Si O O Si O O O Si Si O O O O O O O O Si O Si O O Si Si Si O Si Si Si Si O O Si O O Si O O O Si O O Si O O O Hf Hf Hf O O Hf Hf O O O O Hf O O O Hf O O Hf O O O Hf O O Hf Hf Hf O Hf O O O O Hf O Hf O O O Hf Hf O O O O Hf O Hf O Hf O O O O Hf O O O O O O O Hf O O O O Hf Hf O O O O V O Pb O Pb O Pb O V Pb O O Pb O Pb", "tags": "1011111110001011000010010010010011111100010010001011111110001100110001112112111111112222111212121212212112212222211121222121221212221121112112221111111111111111111", "positions_angstrom": [[4.502, 3.616, 14.134], [1.604, 3.578, 8.717], [8.89, 1.81, 9.602], [0.278, 2.935, 10.965], [6.235, 4.71, 10.08], [8.47, 9.817, 10.049], [8.567, 1.987, 12.229], [4.643, 2.605, 12.853], [8.739, 0.087, 14.094], [5.848, 6.997, 9.08], [1.526, 3.075, 7.184], [8.261, 9.441, 5.453], [9.187, 2.696, 10.9], [1.726, 1.472, 7.119], [7.052, 6.157, 12.147], [7.528, 5.406, 10.812], [8.939, 3.014, 6.099], [4.393, 4.19, 7.126], [9.164, 0.213, 7.576], [5.529, 4.785, 6.068], [4.521, 1.03, 10.717], [5.599, 0.946, 6.282], [9.341, 0.075, 5.959], [0.162, 0.221, 11.505], [7.541, 5.536, 7.638], [2.897, 3.779, 6.521], [2.284, 7.067, 12.39], [0.413, 10.182, 5.697], [8.28, 0.438, 8.897], [9.232, 8.707, 12.304], [4.138, 5.215, 8.359], [7.196, 8.347, 6.085], [1.501, 5.229, 10.734], [0.706, 9.731, 13.83], [0.261, 8.587, 10.086], [1.018, 0.574, 12.855], [1.71, 8.836, 9.41], [8.43, 2.59, 14.818], [1.435, 9.415, 7.937], [3.192, 10.084, 6.048], [8.231, 4.339, 5.396], [0.237, 1.761, 13.646], [5.116, 2.912, 7.822], [6.744, 0.899, 8.612], [8.279, 6.546, 9.879], [7.1, 5.345, 6.078], [7.702, 2.66, 7.123], [7.386, 6.855, 8.581], [2.664, 9.904, 10.146], [7.171, 6.848, 5.398], [1.55, 3.682, 10.32], [5.031, 5.701, 9.605], [3.654, 1.882, 11.779], [8.567, 4.194, 11.014], [4.287, 10.097, 9.934], [9.766, 9.458, 10.968], [9.102, 1.651, 13.729], [1.708, 10.411, 6.68], [7.702, 8.119, 7.615], [9.097, 1.572, 5.308], [2.531, 6.458, 10.923], [5.123, 8.988, 10.702], [4.488, 10.1, 8.278], [6.295, 1.896, 7.42], [2.404, 7.39, 9.586], [2.562, 0.941, 12.618], [5.653, 8.899, 6.103], [4.717, 10.113, 6.668], [10.487, 3.394, 6.61], [2.862, 3.008, 10.955], [9.588, 9.209, 13.82], [4.088, 5.961, 10.881], [4.819, 5.977, 24.692], [6.384, 9.655, 21.025], [2.746, 6.459, 14.255], [6.257, 9.48, 23.166], [0.167, 2.324, 19.299], [4.2, 1.223, 20.122], [2.161, 1.38, 16.168], [7.916, 0.822, 20.517], [2.527, 7.519, 20.521], [3.288, 3.206, 17.929], [6.48, 2.704, 21.012], [3.334, 6.061, 19.347], [2.377, 5.979, 24.641], [1.007, 2.479, 23.16], [10.069, 9.479, 24.692], [5.143, 0.73, 22.874], [0.042, 9.19, 17.08], [2.434, 5.078, 17.914], [4.448, 7.436, 14.366], [10.392, 7.729, 22.878], [5.293, 9.992, 19.262], [5.144, 7.728, 22.879], [1.132, 6.136, 21.093], [10.393, 4.23, 22.876], [10.384, 9.388, 19.204], [2.377, 2.48, 24.634], [6.748, 0.848, 18.922], [8.923, 4.228, 24.269], [6.26, 2.479, 23.17], [7.752, 4.375, 20.678], [10.069, 5.979, 24.692], [7.584, 7.775, 20.358], [3.574, 9.195, 20.029], [5.143, 4.228, 22.878], [2.418, 0.727, 22.678], [1.179, 7.734, 19.092], [1.008, 5.98, 23.166], [2.377, 9.483, 24.639], [3.671, 4.227, 24.266], [7.628, 2.482, 24.648], [7.671, 4.225, 22.685], [8.717, 5.548, 16.129], [10.398, 6.032, 19.5], [10.075, 7.299, 16.441], [7.67, 0.734, 22.685], [3.365, 5.823, 16.324], [7.67, 7.729, 22.684], [4.818, 9.478, 24.69], [3.671, 0.727, 24.264], [6.299, 8.29, 18.883], [6.257, 5.978, 23.168], [1.204, 7.305, 15.267], [3.672, 7.727, 24.268], [7.628, 9.482, 24.639], [8.856, 9.405, 20.587], [2.421, 4.231, 22.68], [1.141, 9.39, 21.019], [8.922, 7.728, 24.268], [10.071, 2.478, 24.689], [10.392, 0.728, 22.874], [9.156, 7.612, 18.693], [9.043, 2.644, 20.507], [4.818, 2.476, 24.692], [1.315, 2.175, 20.972], [9.759, 2.857, 17.34], [2.448, 0.485, 20.588], [7.628, 5.98, 24.641], [9.321, 0.692, 18.92], [0.589, 5.848, 17.425], [2.42, 7.729, 22.684], [1.008, 9.479, 23.164], [8.923, 0.728, 24.269], [7.131, 3.409, 17.132], [1.317, 0.558, 18.91], [9.098, 8.087, 14.832], [8.63, 4.821, 18.805], [3.604, 1.876, 16.793], [3.182, 4.53, 13.933], [8.002, 1.1, 16.918], [0.922, 4.198, 19.183], [6.056, 8.252, 12.517], [4.455, 2.601, 15.451], [5.506, 6.362, 16.048], [6.405, 5.898, 20.942], [8.602, 4.142, 17.211], [2.084, 9.517, 16.215], [4.357, 0.45, 17.417], [8.918, 6.1, 20.866], [4.216, 3.473, 20.502], [5.785, 4.584, 14.456], [8.013, 4.731, 13.907]]}, "structure_after_r2SCAN": {"cell_angstrom": [10.5, 10.5, 30.0], "elements": "Si O O O O O O O O O Si O Si O O Si Si Si O O O O Si O O O O O Si O O Si O O O Si Si O O O O O O O O Si O Si O O Si Si Si O Si Si Si Si O O Si O O Si O O O Si O O Si O O O Hf Hf Hf O O Hf Hf O O O O Hf O O O Hf O O Hf O O O Hf O O Hf Hf Hf O Hf O O O O Hf O Hf O O O Hf Hf O O O O Hf O Hf O Hf O O O O Hf O O O O O O O Hf O O O O Hf Hf O O O O V O Pb O Pb O Pb O V Pb O O Pb O Pb", "tags": "1011111110001011000010010010010011111100010010001011111110001100110001112112111111112222111212121212212112212222211121222121221212221121112112221111111111111111111", "positions_angstrom": [[4.62, 3.573, 14.091], [1.604, 3.578, 8.717], [8.888, 1.815, 9.596], [0.291, 2.929, 10.957], [6.243, 4.715, 10.084], [8.486, 9.822, 10.055], [8.616, 1.972, 12.236], [4.716, 2.566, 12.804], [8.837, 0.09, 14.113], [5.848, 6.997, 9.08], [1.526, 3.075, 7.184], [8.261, 9.441, 5.453], [9.201, 2.691, 10.896], [1.726, 1.472, 7.119], [7.084, 6.153, 12.162], [7.536, 5.404, 10.821], [8.939, 3.014, 6.099], [4.393, 4.19, 7.126], [9.164, 0.213, 7.576], [5.529, 4.785, 6.068], [4.544, 1.017, 10.671], [5.599, 0.946, 6.282], [9.341, 0.075, 5.959], [0.197, 0.216, 11.48], [7.541, 5.536, 7.638], [2.897, 3.779, 6.521], [2.3, 7.046, 12.381], [0.413, 10.182, 5.697], [8.28, 0.438, 8.897], [9.272, 8.71, 12.315], [4.138, 5.215, 8.359], [7.196, 8.347, 6.085], [1.514, 5.217, 10.729], [0.786, 9.717, 13.792], [0.267, 8.57, 10.081], [1.08, 0.555, 12.819], [1.714, 8.822, 9.403], [8.567, 2.619, 14.813], [1.435, 9.415, 7.937], [3.192, 10.084, 6.048], [8.231, 4.339, 5.396], [0.324, 1.752, 13.614], [5.116, 2.912, 7.822], [6.744, 0.899, 8.612], [8.279, 6.542, 9.877], [7.1, 5.345, 6.078], [7.702, 2.66, 7.123], [7.386, 6.855, 8.581], [2.665, 9.888, 10.144], [7.171, 6.848, 5.398], [1.567, 3.67, 10.32], [5.036, 5.698, 9.603], [3.698, 1.868, 11.746], [8.571, 4.185, 11.019], [4.288, 10.074, 9.928], [9.787, 9.455, 10.966], [9.193, 1.651, 13.723], [1.708, 10.411, 6.68], [7.702, 8.119, 7.615], [9.097, 1.572, 5.308], [2.541, 6.449, 10.912], [5.107, 8.961, 10.708], [4.488, 10.1, 8.278], [6.295, 1.896, 7.42], [2.409, 7.377, 9.572], [2.628, 0.91, 12.586], [5.653, 8.899, 6.103], [4.717, 10.113, 6.668], [10.487, 3.394, 6.61], [2.881, 2.994, 10.946], [9.675, 9.207, 13.826], [4.095, 5.949, 10.877], [5.119, 5.954, 24.676], [6.654, 9.633, 20.998], [2.862, 6.416, 14.214], [6.558, 9.457, 23.149], [0.441, 2.308, 19.296], [4.474, 1.197, 20.112], [2.358, 1.311, 16.148], [8.182, 0.811, 20.5], [2.789, 7.499, 20.494], [3.497, 3.158, 17.888], [6.767, 2.671, 20.993], [3.559, 6.042, 19.279], [2.678, 5.956, 24.625], [1.308, 2.456, 23.144], [10.37, 9.456, 24.676], [5.443, 0.707, 22.858], [0.266, 9.168, 17.076], [2.662, 5.049, 17.864], [4.556, 7.408, 14.248], [10.692, 7.706, 22.861], [5.564, 9.956, 19.247], [5.444, 7.705, 22.862], [1.424, 6.108, 21.072], [10.694, 4.207, 22.86], [10.652, 9.379, 19.197], [2.678, 2.457, 24.617], [7.014, 0.816, 18.904], [9.224, 4.205, 24.253], [6.561, 2.456, 23.154], [8.022, 4.351, 20.663], [10.37, 5.956, 24.676], [7.856, 7.744, 20.322], [3.841, 9.172, 19.988], [5.444, 4.205, 22.862], [2.719, 0.704, 22.662], [1.426, 7.723, 19.087], [1.309, 5.957, 23.15], [2.678, 9.46, 24.622], [3.971, 4.204, 24.25], [7.929, 2.459, 24.632], [7.972, 4.202, 22.669], [8.926, 5.525, 16.118], [10.671, 6.01, 19.497], [10.244, 7.273, 16.458], [7.971, 0.712, 22.669], [3.55, 5.826, 16.263], [7.97, 7.706, 22.668], [5.119, 9.455, 24.673], [3.972, 0.704, 24.247], [6.571, 8.264, 18.849], [6.558, 5.955, 23.152], [1.349, 7.272, 15.234], [3.973, 7.704, 24.251], [7.928, 9.46, 24.622], [9.126, 9.378, 20.565], [2.721, 4.208, 22.663], [1.425, 9.367, 21.006], [9.223, 7.706, 24.252], [10.372, 2.455, 24.673], [10.692, 0.706, 22.858], [9.399, 7.579, 18.681], [9.326, 2.637, 20.503], [5.119, 2.454, 24.676], [1.608, 2.165, 20.948], [9.995, 2.84, 17.327], [2.719, 0.456, 20.572], [7.929, 5.957, 24.624], [9.589, 0.688, 18.932], [0.831, 5.859, 17.41], [2.721, 7.706, 22.667], [1.308, 9.456, 23.148], [9.224, 0.706, 24.252], [7.36, 3.387, 17.159], [1.58, 0.538, 18.901], [9.243, 8.091, 14.868], [8.884, 4.804, 18.792], [3.803, 1.821, 16.761], [3.291, 4.483, 13.922], [8.253, 1.087, 16.917], [1.173, 4.182, 19.15], [6.117, 8.274, 12.506], [4.622, 2.552, 15.401], [5.677, 6.345, 15.914], [6.687, 5.886, 20.924], [8.833, 4.12, 17.203], [2.269, 9.452, 16.138], [4.595, 0.428, 17.391], [9.203, 6.065, 20.865], [4.48, 3.434, 20.466], [5.912, 4.538, 14.376], [8.166, 4.751, 13.892]]}, "run_times": ["melt and quench of 2 cells with the learned potential PET-MAD, 64 runs (163 atoms): 3,244 to 5,828 s each on 4 vCPUs (AMD EPYC, Intel Xeon).", "r²SCAN relaxation, 127 runs (163 atoms): 108 to 819 s each on 16 vCPUs (AMD EPYC, Intel Xeon).", "HSE06 single point, 4 runs (163 atoms): 756 to 891 s each on 16 vCPUs (AMD EPYC)."]}